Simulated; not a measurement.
{"formula": "SrLaAgSe3", "space_group": "Pnma", "property": "Bader charges", "method": {"name": "r²SCAN+rVV10, with Bader's analysis of the density", "program": "our DFT code", "known_error": "In our tests on over 100 crystals, our DFT code's and VASP's mean charges of an element differed by 0.01 e in the median, and by about 0.3 e at most, in perchlorates, where our DFT code's match a calculation with all the electrons."}, "notes": ["Sites are numbered by element in the order of the structure's list, and are given only where an element's atoms differ by 0.05 e or more.", "A Bader charge is not an oxidation state: in a salt it's usually smaller, and in an alloy it also counts how the atoms share the space.", "Our own script averages the atoms' charges, and gives any maximum of the density on a bond between two like atoms of a non-metal or metalloid to those atoms.", "The remaining notes are on the crystal's structure and ground state.", "r²SCAN+rVV10 puts Cu's and Ag's filled d levels too high, so such a compound's gap is typically 0.6 to 1.1 eV too narrow, and can close."], "values": {"mean_charges_e": {"Ag": 0.13, "Sr": 1.54, "La": 1.82, "Se": -1.16}, "charges_of_unlike_sites_e": {"Se1": -0.98, "Se2": -1.18, "Se3": -1.33}, "mean_basin_volumes_Å3": {"Ag": 20.0, "Sr": 20.1, "La": 21.4, "Se": 35.2}}, "structure": {"cell": {"a": 13.958, "b": 4.255, "c": 11.247}, "sites": [["Ag", "4c", 0.0029, 0.25, 0.0849], ["Sr", "4c", 0.2736, 0.25, 0.5411], ["La", "4c", 0.484, 0.25, 0.8263], ["Se", "4c", 0.1175, 0.25, 0.8815], ["Se", "4c", 0.149, 0.25, 0.2388], ["Se", "4c", 0.3892, 0.25, 0.0654]], "relaxed_in": "r²SCAN+rVV10", "starting_structure": "a calculated one from the Open Quantum Materials Database"}, "ground_state": {"method": "r²SCAN+rVV10", "program": "our DFT code", "energy_above_hull_meV_per_atom": 35, "magnetic_order": "none"}, "run_times": {"this_property": ["Our DFT code, r²SCAN+rVV10 single point with Bader charges (24 atoms, 72 k-points): 53 s on 16 vCPUs (Intel Xeon)."]}}